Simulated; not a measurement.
{"formula": "Zr5Ga3", "space_group": "P6_3/mcm", "property": "vacancy", "of": {"defect": "Ga vacancy", "charge": 0}, "method": {"name": "r²SCAN supercell, relaxed in a fixed cell", "program": "dft", "known_error": "In 25 pure metals the vacancy's energy was 0.3 eV from the measured one on average and up to 1.1 eV off; no alloy or metallic compound was checked, and of magnetic compounds only two oxides, whose O vacancies were 0.3 and 0.9 eV too high."}, "notes": ["It is in a ferromagnetic supercell of 48 atoms that repeats every 9.9 Å.", "In the compound the chemical potential of Ga is at most its element's, and wherever it is lower, the vacancy costs less by as much."], "caution": "The crystal's structure or ground state is in some doubt; see the notes after the results.", "values": {"formation_energy_with_its_atom_put_in_its_element_eV": 3.25, "the_same_with_no_atom_moved_eV": 3.34, "element_as": "α-Ga (space group Cmce)", "change_of_net_moment_muB": -1.8}, "structure": {"cell": {"a": 8.091, "c": 5.768}, "sites": [["Zr", "4d", "1/3", "2/3", 0], ["Zr", "6g", 0.2429, 0, 0.25], ["Ga", "6g", 0.6079, 0, 0.25]], "relaxed_in": "r²SCAN", "starting_structure": "a calculated one from the Materials Project"}, "ground_state": {"method": "r²SCAN", "program": "dft", "energy_above_hull_meV_per_atom": 4, "magnetic_order": "ferromagnetic"}, "notes_on_the_results": {"notes": ["Relaxing moves the nearest atoms: 9 Zr by between 0.07 Å inwards and 0.08 Å outwards.", "A learned potential (PET-OMat) gave DFT its first guess, and found no other low minimum by pushing the atoms around this vacancy.", "The remaining notes are on the crystal's structure and ground state.", "Learned potentials relaxed some other structures of this formula and put them higher, and DFT didn't calculate them, so one may still be lower.", "DFT often gives a metal weak moments that the real one lacks, so this one's may not be real."]}, "run_times": {"this_property": ["The learned potential PET-OMat, relaxations of a supercell with a vacancy (47 atoms, 1 defect position): 28 s on 16 vCPUs (AMD EPYC).", "r²SCAN relaxation in a fixed cell, 2 runs (3×3×3 k-mesh, spin-polarised): 1.7 min (48 atoms, 4 steps) and 2.3 min (47 atoms, 5 steps) on 16 vCPUs (AMD EPYC).", "r²SCAN single point, 3 runs (spin-polarised): from 33 s (16 atoms, 384 k-points) to 8.9 min (47 atoms, 128 k-points) on 16 vCPUs (AMD EPYC), summing to 11 min.", "r²SCAN single point (16 atoms, 81 k-points, spin-polarised): 28 s on 4 vCPUs (AMD EPYC).", "Together these used 4.3 vCPU-hours.", "Its runs, timed or not, include those on the perfect crystal, but not any shared ones behind its element's energy."]}}